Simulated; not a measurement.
{"property": "migration barrier, by several methods", "host": "HfO2", "host_structure": "monoclinic", "defect": "interstitial Ru", "charge": 1, "unpaired_electrons": 1, "definition": "The highest point of the lowest path that was found on which the guest can travel without end in at least one direction, counted from the defect's lowest form (a form is a relaxed local minimum), at a fixed charge and spin. As for diffusion in equilibrium, the path needn't pass through that form, though a guest that starts there has to get out of it first. The guest may take a host atom's site while that atom stays beside it (within 3.3 Å for the lowest form, unless the path has a lower one, and about 4.7 Å on the way, or 0.3 Å more in the larger cell). It leaves out the energy to form the defect, and any trapping at others. That path is r²SCAN's, for travel within the (1 0 0) plane. A rough first look in r²SCAN tried the charges +4, +3, +2 and +1. This one was taken as the lowest of those over part of the gap. It needn't be the stable one at a given Fermi level.", "in_every_method": "The structures are r²SCAN's, in fixed supercells on the host's r²SCAN lattice, and the other methods' values are at those. A method shares the doubts of those that it builds on. There is no zero-point, thermal or spin–orbit term, and the two functionals have no added dispersion term. The number of unpaired electrons is held. A charged cell has a uniform background, and no correction, which would nearly cancel in a barrier.", "check_against_measurements": "The only measured barriers of interstitials in oxides were of H, Li and He in TiO₂, SnO₂ and In₂O₃. The methods agreed far better with each other than with those. The search can miss a lower form or path, which no later method would mend, and a measured barrier can include trapping or be along a harder direction.", "methods": [{"method": "r²SCAN", "program": "dft", "how": "Plane-wave PAW DFT, on the host's r²SCAN lattice, with the supercell fixed and all atoms free. Forms were relaxed from many starts and joined by climbing-image elastic bands, in r²SCAN at 420 eV, in 96 sites with one mean-value k-point. The search then went on from its low forms and hops in 240 sites with the Γ point. In all it took 154 relaxations and 101 bands in r²SCAN. r²SCAN's barrier is from single points on the deciding structures, at 520 eV with one mean-value k-point. Those runs were made earlier, and aren't among the times below.", "known_error": "It missed 5 measured barriers in oxides by 0.42 eV on average (at worst 1.16 too low).", "barrier_eV": 3.21}, {"method": "HSE06", "program": "dft", "how": "r²SCAN's value, plus the change from r²SCAN to HSE06 in self-consistent single points, in 96 sites at 520 eV with one mean-value k-point.", "known_error": "It missed 5 measured barriers in oxides by 0.44 eV on average (at worst 1.17 too low).", "barrier_eV": 3.26}, {"method": "RPA+ on r²SCAN's orbitals", "program": "dft", "how": "r²SCAN's value, plus the change from r²SCAN to exact exchange with random-phase correlation and a local short-range correction, evaluated once on r²SCAN's orbitals. That is for the whole cell of 96 sites at 500 eV, without the cores' correlation, at the one k-point (½, ½, 0).", "known_error": "It missed 5 measured barriers in oxides by 0.47 eV on average (at worst 1.16 too low). Another k-point moved its change by up to 0.24 eV in a test with a small gap, and by 0.03 or less in four others.", "barrier_eV": 3.47, "each_run_with_its_scf": ["103.8 minutes on 60 vCPUs, with 57 GiB", "46.3 minutes on 60 vCPUs, with 57 GiB"]}, {"method": "RPA+ on HSE06's orbitals", "program": "dft", "how": "HSE06's value, plus the change from HSE06 to exact exchange with random-phase correlation and a local short-range correction, evaluated once on HSE06's orbitals. That is for the whole cell of 96 sites at 500 eV, without the cores' correlation, at the one k-point (½, ½, 0).", "known_error": "It missed 5 measured barriers in oxides by 0.47 eV on average (at worst 1.16 too low). Other k-points moved its change by up to 0.05 eV in five hops in Si and Ge.", "barrier_eV": 3.49, "each_run_with_its_scf": ["100.7 minutes on 60 vCPUs, with 77 GiB", "99.8 minutes on 60 vCPUs, with 77 GiB"]}, {"method": "CCSD(T) embedded in RPA+", "program": "dft", "how": "The value in RPA+ on HSE06's orbitals, plus the change when coupled cluster with singles, doubles and perturbative triples replaces it for a region around the defect, in the same cell and at the same k-point. It keeps about 8 to 11 virtual natural orbitals for each occupied one, with an MP2 correction for more. The rest of the crystal stays in RPA+.", "known_error": "It missed 5 measured barriers in oxides by 0.46 eV on average (at worst 1.13 too low). A larger region or more virtual orbitals moved it by up to 0.03 eV in five simple closed-shell hops.", "why_null": "It wasn't run, since a region of whole shells, with all the nearest neighbours of the atoms that change, would have over about 33 occupied orbitals, the limit that was set for these machines' memory.", "barrier_eV": null}], "structures": {"about": "r²SCAN's places in the smaller cell, in Å, of the atoms near the change, at the minimum and then at the saddle, where like atoms are paired by nearness. The saddle needn't lie beside the minimum, so the arrows needn't show a single hop, and an atom's periodic image may be nearer to the guest than the place that is shown.", "unit_cell_ang": [[5.114, 0.0, 0.0], [0.0, 5.182, 0.0], [-0.871, 0.0, 5.223]], "supercell_ang": [[-1.741, 0.0, 10.446], [9.357, 0.0, 5.223], [-0.871, 10.363, 5.223]], "atoms": ["Ru 0.00 0.00 0.00 → 1.27 1.02 0.81", "Hf 1.26 2.40 1.06 → 0.59 3.02 1.83", "O -0.48 3.45 0.79 → -0.51 3.81 0.50", "O 1.87 3.84 2.49 → 2.03 4.03 2.70", "O 0.55 1.78 -0.90 → 0.41 1.51 -0.89", "O -0.06 0.93 1.86 → -0.31 1.15 2.02", "O 2.87 1.27 0.05 → 3.07 1.06 -0.11", "O -0.55 -1.78 0.90 → -0.47 -1.63 0.77", "O 0.06 -0.93 -1.85 → 0.01 -1.01 -1.91", "O 2.34 1.32 2.67 → 2.23 1.32 2.69", "O -0.93 4.32 3.43 → -0.71 4.02 3.19", "O 2.31 3.93 -0.11 → 2.33 3.98 -0.05", "Hf 1.88 0.20 -1.68 → 1.73 0.13 -1.66", "Hf -1.88 -0.21 1.68 → -1.76 -0.25 1.53", "O -2.34 1.27 0.14 → -2.30 1.27 0.11", "O 2.34 -1.27 -0.14 → 2.30 -1.37 -0.16", "Hf 3.45 -0.21 1.50 → 3.51 -0.27 1.51", "Hf -1.26 -2.40 -1.06 → -1.24 -2.35 -1.08", "O 1.86 -1.33 2.47 → 1.86 -1.33 2.51", "O 0.06 6.04 1.80 → 0.02 6.07 1.92", "Hf 0.78 0.20 3.70 → 0.77 0.17 3.78", "O -2.87 -1.27 -0.05 → -2.82 -1.25 -0.11", "O -0.38 1.73 4.40 → -0.41 1.66 4.48", "Hf -1.66 4.96 1.53 → -1.78 5.08 1.51", "Hf 0.79 5.40 3.69 → 0.84 5.49 3.81", "Hf -1.26 2.83 -1.10 → -1.25 2.80 -1.18", "Hf 1.26 -2.84 1.10 → 1.22 -2.79 1.12"]}, "run_times": ["r²SCAN single point, in the DFT code, 2 runs (97 atoms): 34 to 35 s each on 16 vCPUs (AMD EPYC).", "HSE06 single point, in the DFT code, 2 runs (97 atoms): 238 to 257 s each on 16 vCPUs (AMD EPYC).", "RPA+ single point on r²SCAN's orbitals, in the DFT code, 2 runs (97 atoms): 2,778 to 6,227 s each on 60 vCPUs (AMD EPYC, Intel Xeon).", "RPA+ single point on HSE06's orbitals, in the DFT code, 2 runs (97 atoms): 5,989 to 6,042 s each on 60 vCPUs (Intel Xeon)."]}